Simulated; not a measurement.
{"formula": "NaSr2AcTe4", "space_group": "P2/m", "property": "spin–orbit splittings at the band edges", "method": {"name": "r²SCAN with spin–orbit coupling", "program": "dft", "known_error": "In our tests on 11 semiconductors with no atom heavier than tellurium, r²SCAN's split-off energies were typically 5% under the measured ones (in Carrier and Wei, arXiv:cond-mat/0403409), while its gaps are usually too narrow, and its spin splittings have had only one test against measurement (Sakano et al., arXiv:1205.3005)."}, "notes": ["The bands, and so the gap, were made self-consistent with spin–orbit coupling, with no atom moved.", "The crystal has an inversion, which with time reversal keeps every level twofold, so no band's spins are split.", "The remaining notes are on the crystal's structure and ground state.", "The gap in r²SCAN+rVV10 is typically 20 to 30% too narrow, by our tests.", "With spin–orbit coupling a gap in r²SCAN+rVV10 is usually too narrow, so it needn't be nearer the real one than the gap without."], "values": {"r²SCAN_gap_without_the_coupling_eV": 1.52, "r²SCAN_gap_with_the_coupling_eV": 1.29, "valence_top_at": "Γ", "conduction_bottom_at": "Γ", "valence_spin_splitting_meV": 0, "valence_spin_splitting_coefficient_α_eV_Å": 0, "conduction_spin_splitting_meV": 0, "conduction_spin_splitting_coefficient_α_eV_Å": 0}, "structure": {"cell": {"a": 8.074, "b": 4.73, "c": 8.135, "beta": 109.02}, "sites": [["Na", "1a", 0, 0, 0], ["Sr", "1f", 0, 0.5, 0.5], ["Sr", "1g", 0.5, 0, 0.5], ["Ac", "1e", 0.5, 0.5, 0], ["Te", "2m", 0.248, 0, 0.7527], ["Te", "2n", 0.2507, 0.5, 0.2491]], "relaxed_in": "r²SCAN+rVV10", "starting_structure": "a calculated one from the Alexandria database"}, "ground_state": {"method": "r²SCAN+rVV10", "program": "dft", "energy_above_hull_meV_per_atom": 19, "magnetic_order": "none"}, "notes_on_the_results": {"notes": ["Without the coupling, the valence edge at Γ has three levels within 94 meV. With it, the second pair of levels there lies 49 meV lower than the first, and the third 749 meV lower. The closest fit to one threefold level has a split-off energy of 721 meV. That doesn't count as a value, since without the coupling another level lies 575 meV lower, and the coupling here may be strong enough to mingle the two.", "Without the coupling, the conduction edge isn't a threefold level that lies clear of the other bands, so it gets no split-off energy."]}, "run_times": {"this_property": ["r²SCAN single point, 2 runs (8 atoms): 25 s (32 k-points) and 49 s (128 k-points) on 4 vCPUs (Intel Xeon).", "r²SCAN single point with band energies (8 atoms, 32 k-points, bands at 92 k-points): 17 s on 16 vCPUs (Intel Xeon).", "r²SCAN single point with band energies (8 atoms, 32 k-points, bands at 20 k-points): 27 s on 4 vCPUs (Intel Xeon).", "r²SCAN+SOC single point with band energies (8 atoms, 32 k-points, with a search for the band edges over many further k-points): 6.0 min on 16 vCPUs (Intel Xeon).", "Together these used 1.8 vCPU-hours."]}}